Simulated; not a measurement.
{"formula": "WP2", "space_group": "C2/m", "property": "phonon-limited electrical resistivity", "method": {"name": "Harmonic phonons and their coupling to the electrons by linear response in PBEsol, with spin–orbit coupling, and then the Boltzmann equation, whose result our own script scales to the converged plasma energy", "program": "dft", "known_error": "In our tests on 16 heavy metals it gave 0.6 to 1.3 times the measured resistivities, and typically 0.85 times."}, "notes": ["The mesh of phonons stands for a supercell 12 Å wide. The electrons' smearing of 0.4 eV, with which the phonons were calculated, can hide a weak charge-density wave. For the sums over the Fermi surface, the phonons and their coupling were interpolated onto a much denser mesh.", "The resistivity that is given without an axis is the inverse of the conductivity's mean over directions, the mean free path is a mean too, and the plasma energy a root mean square.", "The wire is a square one along the best of three directions at right angles, whose walls scatter every electron diffusely. Wires in other directions may differ: in our two tests on cubic metals, they gave up to 7% more in NiAl, and about twice as much in ReO₃.", "In our tests on 19 superconductors, which were without spin–orbit coupling, λ in PBEsol missed the value inferred from experiment by a factor of 1.4 on average.", "It's in PBEsol since we don't run r²SCAN's linear response with spin–orbit coupling.", "The remaining notes are on the crystal's structure and ground state.", "A real form can lie above another if it is made at high pressure or temperature. DFT can also misrank two forms, as r²SCAN puts rutile above anatase, and hcp Co above bcc."], "caution": "Some of these results are doubtful; see the notes after them.", "structure": {"cell": {"a": 8.483, "b": 3.19, "c": 7.476, "beta": 119.28}, "sites": [["W", "4i", 0.158, 0, 0.2067], ["P", "4i", 0.1385, 0, 0.5252], ["P", "4i", 0.4, 0, 0.0991]], "relaxed_in": "r²SCAN", "starting_structure": "a measured one from the Crystallography Open Database"}, "values": {"resistivity_300K_microohm_cm": 50, "principal_resistivity_300K_microohm_cm": [26, 84, 97], "directions_of_principal_resistivity": ["at 19° to c", "at 10° to a", "along b"], "resistivity_rise_300K_percent_per_K": 0.4, "resistivity_77K_microohm_cm": 5.2, "resistivity_of_8nm_wire_along_best_of_three_axes_300K_microohm_cm": 42, "current_weighted_mean_free_path_300K_nm": 6.1, "drude_lifetime_300K_fs": 14, "electronic_thermal_conductivity_by_wiedemann_franz_300K_W_per_m_K": 15, "plasma_energy_eV": 2.7, "principal_plasma_energy_eV": [2.0, 2.0, 3.6], "directions_of_principal_plasma_energy": ["along b", "at 10° to a", "at 20° to c"], "root_mean_square_fermi_speed_1e6_m_per_s": 0.4, "states_of_both_spins_at_fermi_level_per_eV_per_atom": 0.24, "electron_phonon_coupling_lambda": 0.32, "transport_electron_phonon_coupling": 0.33, "phonon_energy_below_which_half_of_the_transport_coupling_lies_meV": 26, "phonon_energy_below_which_half_of_the_resistivity_at_77K_lies_meV": 18}, "ground_state": {"method": "r²SCAN", "program": "dft", "energy_above_hull_meV_per_atom": 36, "magnetic_order": "none"}, "notes_on_the_results": {"notes": ["The values aren't for the structure given, but for the one to which it relaxes again in PBEsol without spin–orbit coupling, where its volume is 1.9% smaller.", "In μΩ cm, the resistivity is 1207 times the transport coupling, λ_tr, over the square of the plasma energy in eV, times 0.90 for how fully 300 K excites the phonons, and times 0.97 for the rest: the current favours the states that scatter least, and the bands change within kT of the Fermi level. The rise with temperature and the value at 77 K are by Ziman's formula, which at 77 K lay 10 to 80% above the full Boltzmann equation in our tests.", "The mean free path isn't scaled to the converged plasma energy, and its convergence with the mesh for the Fermi surface wasn't checked. With an eighth of the points on the mesh for the Fermi surface, the resistivity comes out within 1%, and the wire's differs by under 1%. The full mesh's density of states is within 3% of the converged one. The phonons' own mesh wasn't refined. At q = (0, 0, 0.5), q = (0.5, 0.5, −0.5) and q = (1, 0, −0.5) in the reciprocal axes of the cell that is given, where a distortion would double the primitive cell, the phonons are merely interpolated, so an instability there could be missed.", "The remaining notes are on the crystal's structure and ground state.", "The crystal lies 36 meV per atom above another structure of this formula, one from our own calculations in space group P-6m2."]}, "run_times": {"this_property": ["PBEsol single point, 2 runs (6 atoms): 5 s (108 k-points) and 14 s (1,080 k-points) on 4 vCPUs (Intel Xeon).", "PBEsol relaxation (6 atoms, 480 k-points, 6 steps): 16 s on 4 vCPUs (Intel Xeon).", "PBEsol+SOC DFPT electron–phonon coupling with its ground state, Boltzmann resistivity and Eliashberg equations (6 atoms, 648 k-points, 24-point q-mesh, 12,288-point fine k- and q-mesh): 88 min on 60 vCPUs (Intel Xeon).", "Together these used 88 vCPU-hours."]}}